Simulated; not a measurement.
{"formula": "La3YTe6", "space_group": "Pnnm", "property": "refractive index and optical absorption", "method": {"name": "r²SCAN with spin–orbit coupling, by independent particles, with the shift that would give HSE06's gap without the coupling, and without excitons, local fields or phonons", "program": "dft"}, "notes": ["Optical spectrum by independent particles, in the DFT code with r²SCAN and spin–orbit coupling, on the structure that r²SCAN+rVV10 relaxed, without excitons, local fields or phonons. Each transition is smeared by 0.1 eV, which limits how well an onset is placed.", "The remaining notes are on the crystal's structure and ground state.", "The ground state's band edges weren't searched for again with spin–orbit coupling, so its gap with that may be too wide. The ground state's two gaps alone don't show whether spin–orbit coupling has inverted the bands.", "With spin–orbit coupling a gap in r²SCAN+rVV10 is usually too narrow, unless the bands are inverted, so it needn't be nearer the real one than the gap without."], "caution": "Some of these results are doubtful; see the notes after them.", "values": {"refractive_index_at_589_nm": null, "onset_of_direct_absorption_at_1_per_μm_eV": null}, "structure": {"cell": {"a": 15.744, "b": 19.221, "c": 4.44}, "sites": [["La", "4g", 0.2499, 0.1, 0], ["La", "4g", 0.3212, 0.8493, 0], ["La", "4g", 0.4499, 0.2803, 0], ["Y", "2a", 0, 0, 0], ["Y", "2c", 0, 0.5, 0], ["Te", "4g", 0.1044, 0.2445, 0], ["Te", "4g", 0.1262, 0.8878, 0], ["Te", "4g", 0.1885, 0.7112, 0], ["Te", "4g", 0.1909, 0.4765, 0], ["Te", "4g", 0.4072, 0.581, 0], ["Te", "4g", 0.4745, 0.1075, 0]], "relaxed_in": "r²SCAN+rVV10", "starting_structure": "a guess, made by putting other elements into another crystal's structure, and relaxing or resizing it with learned potentials"}, "ground_state": {"method": "r²SCAN+rVV10", "program": "dft", "energy_above_hull_meV_per_atom": 0, "magnetic_order": "none"}, "notes_on_the_results": {"notes": ["Since the unshifted direct gap with the coupling is so narrow, none of the figures in these notes is given as a value.", "Every transition is moved up by 0.19 eV, which without the coupling would make the least direct gap 0.49 eV, as in HSE06. The coupling narrows r²SCAN's least direct gap by 0.16 eV, to 0.14 eV, which the shift makes 0.33 eV. It narrows r²SCAN's band gap by 0.16 eV, and the same change turns the 0.49 eV in HSE06 into 0.33 eV.", "Averaged over polarisations, absorption reaches 1 per μm (10⁴ cm⁻¹) at 0.96 eV, which is 0.63 eV above the band gap of 0.33 eV, and 10 per μm at 2.15 eV. At 589 nm (2.10 eV) it is 9.1 per μm. Direct absorption that is under 1 per μm, but can still matter in a thick piece, begins at the least direct gap of 0.33 eV.", "Some polarisation reaches 1 per μm at 0.85 eV, and at 1.28 eV all of them do, a spread of 0.43 eV. By axis, it is first reached at 0.99 eV along a, 0.85 eV along b and 1.28 eV along c.", "Up to 7 eV, the mean ε₂, smoothed by 0.1 eV, has a peak of 11 at 4.7 eV.", "With the ions held, the mean permittivity is 9.95 in the static limit, for a long-wave index of 3.15 and a birefringence of 0.108. At 589 nm the mean refractive index is 3.69 (3.60 along a, 3.69 along b and 3.78 along c), with a birefringence of 0.181. That photon's energy lies above the direct gap, so the index there is the real part of a complex one, and can change fast with the wavelength. The mean index rises by 0.2592 from 656 to 486 nm, for an Abbe number of 10.4, which doesn't count, since the crystal absorbs at or near those wavelengths.", "Sunlight (AM1.5G) offers 68.3 mA/cm² above the band gap of 0.33 eV, of which a film 500 nm thick on a mirror, with no reflection at its front, absorbs 50.4. With only the radiative loss of a perfect absorber with that gap, the film's efficiency would be 4.5%.", "Without the coupling, by the same functional and shift, absorption would reach 1 per μm at 1.08 eV, which is 0.59 eV above its band gap of 0.49 eV; the spread between polarisations would be 0.53 eV; at 589 nm the absorption would be 7.8 per μm and the index 3.71; the film's efficiency would be 9.4%.", "The shift exceeds the unshifted direct gap with the coupling, so the strength of the absorption near the edge is uncertain. With the coupling the unshifted direct gap is under 0.15 eV. In this sum one k-point at so narrow a gap stands for its whole cell of the mesh, or is missed, so the absorption near the edge and the permittivity can be out several times over. r²SCAN misplaces the f levels of La, so the transitions from or to them are unreliable.", "The remaining notes are on the crystal's structure and ground state.", "In r²SCAN+rVV10, a gap as narrow as this crystal's is often half the real one, or less."], "on_the_method": {"known_error": "Our tests don't cover a spectrum that fails its checks."}}, "run_times": {"this_property": ["r²SCAN single point (40 atoms, 8 k-points): 57 s on 4 vCPUs (Intel Xeon).", "r²SCAN single point (40 atoms, 28 k-points): 37 s on 16 vCPUs (Intel Xeon).", "r²SCAN single point with band energies, 2 runs (40 atoms, 16 k-points): 22 s (bands at 5 k-points) and 2.0 min (bands at 64 k-points) on 16 vCPUs (Intel Xeon).", "HSE06 single point with band energies, 2 runs (40 atoms, 4 k-points): 57 s (bands at 3 k-points) and 93 s (bands at 5 k-points) on 32 vCPUs (Intel Xeon).", "r²SCAN+SOC single point with band energies (40 atoms, 12 k-points, with a search for the band edges over many further k-points): 5.2 min on 16 vCPUs (Intel Xeon).", "r²SCAN+SOC ground state and band symmetries (40 atoms, 24 k-points): 3.3 h on 16 vCPUs (Intel Xeon).", "r²SCAN+SOC single point with independent-particle optics (40 atoms, 24 k-points, 192-point k-mesh for the optics, 1,346 bands): 54 min on 16 vCPUs (Intel Xeon).", "r²SCAN single point with independent-particle optics, 2 runs (40 atoms, 673 bands): 2.8 min (28 k-points, 14-point k-mesh for the optics, k·p interpolation between the k-points) and 4.4 min (24 k-points, 192-point k-mesh for the optics) on 16 vCPUs (AMD EPYC).", "Together these used 73 vCPU-hours."]}}